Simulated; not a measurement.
{"material": "A free film of body-centred tetragonal (P4₂/mnm) GaN with (100) faces, 6 layers of cations thick, at its crystal's own lattice, bare", "series": ["A free film of a compound in the phase body-centred tetragonal (P4₂/mnm) with (100) faces, 6 layers of cations thick, at its crystal's own lattice, bare. What changes is the compound.", "A free film of GaN, about 1.5 nm thick, at its crystal's own lattice, bare. What changes is the phase and its face.", "A free film of body-centred tetragonal (P4₂/mnm) GaN with (100) faces, at its crystal's own lattice, bare. What changes is the thickness."], "method": "Plane-wave PAW DFT in VASP 6.6.1, with static nuclei and a 600 eV cutoff, on a neutral periodic film of Ga12N12 with 14 Å of vacuum and a dipole correction. It was cut from the crystal's r²SCAN+rVV10 structure (indexed on a cell of 5.469, 5.469 and 3.188 Å at 90.0°, 90.0° and 90.0°), with a face of 3.188 × 5.469 Å at 90.0°. Energies are on a 3×3 k-mesh that is shifted off Γ. Levels are on a 6×4 one with Γ, which can miss a band's edge, and so are HSE06's energies, as differences from r²SCAN+rVV10's. One-shot HSE06 is HSE06's energy and levels on r²SCAN+rVV10's orbitals, without self-consistency. There is no vibrational energy, substrate or electrode. The learned potential PET-MAD, with an electrostatic term of ours, relaxed 259 arrangements of a face on 2 cuts of the crystal, with the inside held, and then 23 whole films. With its steps, r²SCAN+rVV10 relaxed 1 structure. No larger cell was searched, and no other phase unless the film fell into it. Every atom was free, with no symmetry. The other functionals' values are single points on that structure and on its crystal's. By our own marks, a film keeps its phase if at most a twentieth of its middle layers' bonds break, as few are new, and as vectors they lie within 0.35 Å of the crystal's on average. A bond that moves by over 1.2 Å counts as broken.", "known_errors": ["r²SCAN+rVV10's bare surface energies, as means over Wulff shapes, against 17 measured on oxides, nearly all by calorimetry on powders: 28% off on average (our mark is 25%), and 7 are too large in size; the changes between them are 79% off (mark 50%), and 37 of 49 go the right way. This missed our marks. The measurements disagree too: monoclinic ZrO2 has 3.45 J/m² by its heat of solution (Radha et al., 2009), and 1.93 by that of adsorbing water (Drazin and Castro, 2015).", "r²SCAN+rVV10's shifts of the outer atoms, against 18 from diffraction on TiO2, Al2O3, MgO and ZnO: 64% off on average (our mark is 40%), and 12 are too large in size; 16 of 18 have the right sign. This missed our marks.", "The crystals' ionisation energies in HSE06, one-shot or self-consistent, against 9 from photoemission on oxides and GaN: 7% off on average (our mark is 10%), and 3 are too large in size; the changes between them are 71% off (mark 50%), and 24 of 27 go the right way. This missed our marks.", "A search with twice the effort, from another seed, found a lower form, by over 0.02 J/m², in 0 of 40 bare films that keep their phase. The largest gain was 0.00 J/m², or 0% of their mean surface energy.", "The records give the forms so found, but a film with no such start may have missed as much.", "In PBEsol, Quantum ESPRESSO's energies for each area differ from VASP's by 1.1% on average, in 82 of our bare films.", "On average over the 22 of our bare GaN films that had both, one-shot HSE06 differs from self-consistent HSE06 by 0.2% in the energy for each area, +0.15 eV (+2.4%) in the ionisation energy and -0.00 eV (-0.1%) in the gap."], "thickness_at_the_crystal's_density_nm": 1.64, "r²SCAN+rVV10_phase": "Of the 24 bonds that its middle has as cut, it has broken 0, and it has made 0 new. As vectors they lie 0.03 Å from the crystal's. The coordination there is 4.0. So it keeps its phase.", "energies": {"about": "The film's energy over that of its crystal, for the area of its two faces, so it's their mean.", "surface_energy_J_per_m2": {"r²SCAN+rVV10": 1.49, "r²SCAN": 1.295, "PBEsol": 1.211, "LDA": 1.327, "one-shot HSE06": 1.201, "spread_as_percent_of_the_main_value": 19}, "the_compound's_usual_phase": "wurtzite (P6₃mc)", "the_film's_energy_over_that_phase's_crystal_meV_per_cation": {"r²SCAN+rVV10": 396.1, "r²SCAN": 347.7, "PBEsol": 333.7, "LDA": 365.7, "one-shot HSE06": 321.9}, "its_own_crystal's_part_of_that_meV_per_cation": {"r²SCAN+rVV10": 125.9, "r²SCAN": 112.8, "PBEsol": 114.1, "LDA": 124.9, "one-shot HSE06": 104.0}}, "r²SCAN+rVV10_stress": {"about": "The film's stress beyond its crystal's, as the mean of its two faces. It's positive where a face would shrink, and x is along the cell's first axis.", "surface_stress_N_per_m": {"xx": -1.33, "yy": -1.41, "xy": 0.0}}, "levels_eV": {"the_top's_vacuum_over_the_bottom's": {"r²SCAN+rVV10": 0.0, "r²SCAN": 0.0, "PBEsol": 0.0, "LDA": 0.0}, "about_the_edges": "Against the vacuum beside each face. The film's own edges are its last filled and first empty levels, wherever in the film they lie. The crystal's edges are those of the bulk, placed by the mean potential at the middle layers' cations, so they leave out surface states and confinement.", "the_film's_own_edges": {"r²SCAN+rVV10": {"top": {"ionisation_energy": 5.84, "electron_affinity": 3.61}, "bottom": {"ionisation_energy": 5.84, "electron_affinity": 3.61}, "gap": 2.24}, "one-shot HSE06": {"top": {"ionisation_energy": 6.39, "electron_affinity": 3.29}, "bottom": {"ionisation_energy": 6.39, "electron_affinity": 3.29}, "gap": 3.1}}, "the_crystal's_edges": {"r²SCAN+rVV10": {"top": {"ionisation_energy": 5.94, "electron_affinity": 3.66}, "bottom": {"ionisation_energy": 5.94, "electron_affinity": 3.66}, "gap": 2.28}, "one-shot HSE06": {"top": {"ionisation_energy": 6.48, "electron_affinity": 3.33}, "bottom": {"ionisation_energy": 6.48, "electron_affinity": 3.33}, "gap": 3.15}}}, "r²SCAN+rVV10_structure": {"about": "Coordinations are Hoppe's effective ones, with their weighted bond lengths. An anion's charge is Bader's, with its hydrogens'. A face's anions are those down to 1.2 Å under its outer layer of cations.", "space_group_within_0.05_A": "P2/m", "its_cut_leaves_two_like_faces": true, "the_crystal": {"coordination": 4.0, "bond_A": 1.946, "bader_charge_e": 1.63, "anions": ["4 N on 4 cations at 1.95 Å, -1.63 e"]}, "layers_of_cations_from_the_top": {"coordination": [3.4, 3.9, 4.0, 4.0, 3.9, 3.4], "bond_A": [1.896, 1.941, 1.944, 1.944, 1.941, 1.896], "bader_charge_e": [1.6, 1.63, 1.63, 1.63, 1.63, 1.59]}, "spacings_between_them_A": [2.619, 2.708, 2.721, 2.708, 2.62], "their_changes_from_the_crystal's_percent": [-4.2, -1.0, -0.5, -1.0, -4.2], "each_face's_anions_and_any_foreign_ones_inside": {"top": ["1 N on 3 cations at 1.85 Å, -1.56 e", "1 N on 4 cations at 1.95 Å, -1.61 e"], "bottom": ["1 N on 3 cations at 1.85 Å, -1.56 e", "1 N on 4 cations at 1.95 Å, -1.61 e"]}, "cell_A": [[3.188, 0.0, 0.0], [0.0, 5.469, 0.0], [0.0, 0.0, 28.2]], "fractional_positions": {"N": "0.4967 0.1777 0.7520; 0.9967 0.6792 0.7296; 0.9969 0.3181 0.6573; 0.4970 0.8180 0.6327; 0.4969 0.1794 0.5609; 0.9970 0.6796 0.5359; 0.9970 0.3176 0.4642; 0.4970 0.8178 0.4392; 0.4966 0.1798 0.3674; 0.9966 0.6798 0.3428; 0.9963 0.3184 0.2705; 0.4963 0.8198 0.2480", "Ga": "0.4967 0.8488 0.7441; 0.9967 0.3175 0.7302; 0.9970 0.6707 0.6571; 0.4969 0.1804 0.6315; 0.4971 0.8196 0.5620; 0.9969 0.3181 0.5346; 0.9971 0.6791 0.4655; 0.4971 0.1776 0.4381; 0.4966 0.8174 0.3686; 0.9967 0.3273 0.3430; 0.9963 0.6802 0.2698; 0.4963 0.1487 0.2559"}}, "run_times": ["a crystal's r²SCAN+rVV10 relaxation in VASP, with steps from PET-MAD (8 atoms): 533 s on 16 vCPUs (AMD EPYC).", "a search of the faces with the learned potential PET-MAD, 3 runs (24 atoms): 68 to 100 s each on 16 vCPUs (AMD EPYC).", "a film's r²SCAN+rVV10 relaxation in VASP, with steps from PET-MAD (24 atoms): 575 s on 16 vCPUs (Intel Xeon).", "relaxations with the learned potential PET-MAD (24 atoms): 18 s on 8 vCPUs (Intel Xeon).", "a film's single points in VASP, in r²SCAN+rVV10, r²SCAN, PBEsol and the LDA, with Bader's charges by critic2 (24 atoms): 544 s on 16 vCPUs (Intel Xeon).", "a film's one-shot HSE06 single point in VASP, after one in r²SCAN+rVV10 (24 atoms): 731 s on 16 vCPUs (Intel Xeon).", "a crystal's single points in VASP, in r²SCAN+rVV10, r²SCAN, PBEsol and the LDA, with Bader's charges by critic2, 2 runs (4 to 8 atoms): 286 to 343 s each on 8 vCPUs (AMD EPYC).", "a crystal's one-shot HSE06 single point in VASP, after one in r²SCAN+rVV10, 2 runs (8 atoms): 201 to 364 s each on 16 vCPUs (Intel Xeon).", "a crystal's single points in VASP, in r²SCAN+rVV10, r²SCAN, PBEsol and the LDA, with Bader's charges by critic2 (8 atoms): 393 s on 16 vCPUs (AMD EPYC).", "a crystal's r²SCAN+rVV10 relaxation in VASP, with steps from PET-MAD (4 atoms): 391 s on 8 vCPUs (AMD EPYC).", "a crystal's one-shot HSE06 single point in VASP, after one in r²SCAN+rVV10 (4 atoms): 320 s on 8 vCPUs (AMD EPYC)."]}